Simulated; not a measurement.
{"formula": "MgTaRhIr", "space_group": "I-4m2", "property": "Bader charges", "method": {"name": "r²SCAN, with Bader's analysis of the density", "program": "our DFT code", "known_error": "In our tests on over 100 crystals, our DFT code's and VASP's mean charges of an element differed by 0.01 e in the median, and by about 0.3 e at most, in perchlorates, where our DFT code's match a calculation with all the electrons."}, "notes": ["A Bader charge is not an oxidation state: in a salt it's usually smaller, and in an alloy it also counts how the atoms share the space.", "Our own script averages the atoms' charges, and gives any maximum of the density on a bond between two like atoms of a non-metal or metalloid to those atoms.", "Electrons between the atoms, as in an electride, count as an atom's unless the density has a maximum there.", "The values leave out spin–orbit coupling."], "structure": {"cell": {"a": 4.239, "c": 6.81}, "sites": [["Mg", "2a", 0, 0, 0], ["Ta", "2b", 0, 0, 0.5], ["Rh", "2c", 0, 0.5, 0.25], ["Ir", "2d", 0, 0.5, 0.75]], "relaxed_in": "r²SCAN", "starting_structure": "a calculated one from the Open Quantum Materials Database"}, "values": {"mean_charges_e": {"Mg": 1.61, "Ta": 1.47, "Rh": -1.19, "Ir": -1.89}, "mean_basin_volumes_Å3": {"Mg": 4.8, "Ta": 13.3, "Rh": 19.6, "Ir": 23.4}}, "ground_state": {"method": "r²SCAN", "program": "our DFT code", "energy_above_hull_meV_per_atom": 3, "magnetic_order": "none"}, "run_times": {"this_property": ["Our DFT code, r²SCAN single point with Bader charges (4 atoms, 3,456 k-points): 21 s on 4 vCPUs (AMD EPYC)."]}}